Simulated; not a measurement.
{"formula": "Bi2ZnF8", "space_group": "C2/m", "property": "infrared spectrum", "method": {"name": "r²SCAN, from the harmonic vibrations at Γ and the Born charges", "program": "dft", "known_error": "In our tests of r²SCAN on 200 measured infrared and Raman lines of 41 crystals, half of the frequencies were within 1.6% and nine in ten within 7%, soft ones worst, but no intensity was compared with a measurement."}, "notes": ["By symmetry, the optical modes are 9Ag + 6Bg, seen in Raman spectra alone; and 6Au + 9Bu, seen in infrared spectra alone.", "Only a few kinds of bond are examined in naming a mode's motion, so it may also stretch others.", "The lines are at their harmonic, transverse frequencies. Stability away from Γ wasn't calculated. Intensities are areas, averaged over directions and for a mole of the formula as it's written. A relative one has the largest as 100, and is null where symmetry forbids the line. Brackets give the direction of the field that is absorbed. Only the main shares of the kinetic energy are given.", "The values leave out spin–orbit coupling.", "The remaining notes are on the crystal's structure and ground state.", "Without spin–orbit coupling, the gap in r²SCAN of a compound of Pb, Bi or Po can be far wider than the real one, as it is in PbTe and Bi₂Te₃.", "With spin–orbit coupling a gap in r²SCAN is usually too narrow, so it needn't be nearer the real one than the gap without."], "caution": "Some of these results are doubtful; see the notes after them.", "values": {"infrared_active_lines": 15, "strongest_line_cm-1": 133, "its_intensity_km_per_mol": 760, "total_intensity_km_per_mol": 4108, "highest_polar_longitudinal_frequency_cm-1": 576, "lines": [{"frequency_cm-1": 81, "symmetry": "Ag", "relative_intensity": null, "raman_active": true, "kinetic_energy": "Bi 88%"}, {"frequency_cm-1": 103, "symmetry": "Au (∥ b)", "relative_intensity": 21, "raman_active": false, "kinetic_energy": "F 75%"}, {"frequency_cm-1": 103, "symmetry": "Bg", "relative_intensity": null, "raman_active": true, "kinetic_energy": "F 85%"}, {"frequency_cm-1": 104, "symmetry": "Bu (⊥ b)", "relative_intensity": 29, "raman_active": false, "kinetic_energy": "F 79%, Bi 15%"}, {"frequency_cm-1": 111, "symmetry": "Ag", "relative_intensity": null, "raman_active": true, "kinetic_energy": "F 62%, Bi 38%"}, {"frequency_cm-1": 112, "symmetry": "Bg", "relative_intensity": null, "raman_active": true, "kinetic_energy": "F 100%"}, {"frequency_cm-1": 127, "symmetry": "Ag", "relative_intensity": null, "raman_active": true, "kinetic_energy": "Bi 65%, F 35%"}, {"frequency_cm-1": 133, "symmetry": "Au (∥ b)", "relative_intensity": 100, "raman_active": false, "kinetic_energy": "F 85%"}, {"frequency_cm-1": 137, "symmetry": "Bg", "relative_intensity": null, "raman_active": true, "kinetic_energy": "Bi 68%, F 32%"}, {"frequency_cm-1": 147, "symmetry": "Au (∥ b)", "relative_intensity": 4, "raman_active": false, "kinetic_energy": "F 72%, Zn 26%"}, {"frequency_cm-1": 151, "symmetry": "Bu (⊥ b)", "relative_intensity": 87, "raman_active": false, "kinetic_energy": "F 74%, Bi 20%"}, {"frequency_cm-1": 185, "symmetry": "Bu (⊥ b)", "relative_intensity": 87, "raman_active": false, "kinetic_energy": "F 71%, Zn 24%"}, {"frequency_cm-1": 188, "symmetry": "Au (∥ b)", "relative_intensity": 0, "raman_active": false, "kinetic_energy": "F 97%"}, {"frequency_cm-1": 190, "symmetry": "Bu (⊥ b)", "relative_intensity": 42, "raman_active": false, "kinetic_energy": "Zn 52%, F 36%"}, {"frequency_cm-1": 200, "symmetry": "Bg", "relative_intensity": null, "raman_active": true, "kinetic_energy": "F 86%"}, {"frequency_cm-1": 207, "symmetry": "Au (∥ b)", "relative_intensity": 24, "raman_active": false, "kinetic_energy": "F 52%, Zn 43%"}, {"frequency_cm-1": 210, "symmetry": "Ag", "relative_intensity": null, "raman_active": true, "kinetic_energy": "F 100%"}, {"frequency_cm-1": 227, "symmetry": "Bu (⊥ b)", "relative_intensity": 0, "raman_active": false, "kinetic_energy": "Zn 54%, F 35%"}, {"frequency_cm-1": 234, "symmetry": "Ag", "relative_intensity": null, "raman_active": true, "kinetic_energy": "F 97%"}, {"frequency_cm-1": 243, "symmetry": "Bg", "relative_intensity": null, "raman_active": true, "kinetic_energy": "F 97%"}, {"frequency_cm-1": 253, "symmetry": "Bu (⊥ b)", "relative_intensity": 3, "raman_active": false, "kinetic_energy": "F 81%"}, {"frequency_cm-1": 267, "symmetry": "Ag", "relative_intensity": null, "raman_active": true, "kinetic_energy": "F 99%"}, {"frequency_cm-1": 287, "symmetry": "Bg", "relative_intensity": null, "raman_active": true, "kinetic_energy": "F 100%", "motion": "stretches Zn–F"}, {"frequency_cm-1": 291, "symmetry": "Bu (⊥ b)", "relative_intensity": 0, "raman_active": false, "kinetic_energy": "F 84%"}, {"frequency_cm-1": 301, "symmetry": "Ag", "relative_intensity": null, "raman_active": true, "kinetic_energy": "F 99%"}, {"frequency_cm-1": 312, "symmetry": "Au (∥ b)", "relative_intensity": 49, "raman_active": false, "kinetic_energy": "F 94%", "motion": "stretches Zn–F"}, {"frequency_cm-1": 383, "symmetry": "Ag", "relative_intensity": null, "raman_active": true, "kinetic_energy": "F 99%", "motion": "stretches Zn–F"}, {"frequency_cm-1": 422, "symmetry": "Bu (⊥ b)", "relative_intensity": 20, "raman_active": false, "kinetic_energy": "F 97%", "motion": "stretches Zn–F"}, {"frequency_cm-1": 495, "symmetry": "Bu (⊥ b)", "relative_intensity": 74, "raman_active": false, "kinetic_energy": "F 94%", "motion": "stretches Zn–F"}, {"frequency_cm-1": 531, "symmetry": "Ag", "relative_intensity": null, "raman_active": true, "kinetic_energy": "F 98%", "motion": "stretches Zn–F"}]}, "structure": {"cell": {"a": 9.821, "b": 7.3, "c": 4.714, "beta": 109.96}, "sites": [["Bi", "4i", 0.3223, 0, 0.6485], ["Zn", "2a", 0, 0, 0], ["F", "4i", 0.1286, 0, 0.7573], ["F", "4i", 0.4107, 0, 0.1607], ["F", "8j", 0.1421, 0.1887, 0.2618]], "relaxed_in": "r²SCAN", "starting_structure": "a calculated one from the Alexandria database"}, "ground_state": {"method": "r²SCAN", "program": "dft", "energy_above_hull_meV_per_atom": 25, "magnetic_order": "none"}, "notes_on_the_results": {"notes": ["The second strongest line, at 151 cm⁻¹, is 87% as strong as the strongest, so a small error could make them change places.", "The Born charges, as means over directions and each element's atoms, are 4.38 for Bi, 2.61 for Zn and −1.42 for F. A line's dipole needn't follow from the mean Born charges, since their principal values run from −2.48 to −0.50 for F."]}, "run_times": {"this_property": ["r²SCAN DFPT Γ-point phonons, permittivity and Born charges with their ground state (11 atoms, 60 k-points, further k-points of its own for the field's response): 24 s on 16 vCPUs (Intel Xeon)."]}}